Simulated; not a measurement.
{"property": "adsorption energy", "adsorbate": "H2Se", "adsorbate_name": "hydrogen selenide", "adsorbate_formula": "H2Se", "surface": "bare CoSi₂(111), ending in a Si–Co–Si trilayer", "series": ["Adsorption of the hydrides of Ge, As, Se and Br on bare CoSi₂(111), ending in a Si–Co–Si trilayer, changing the element", "Adsorption of the hydrides of group 16 on bare CoSi₂(111), ending in a Si–Co–Si trilayer, changing the element", "Adsorption of H2Se on bare silicides and aluminides, changing the compound"], "definition": "The energy of the slab with one adsorbate, less those of the relaxed clean slab and the free adsorbate, so that a negative one means binding. It has no zero-point, thermal or spin–orbit term.", "method": "Plane-wave PAW DFT, with a dipole correction and Gaussian smearing of 0.2 eV, extrapolated to none. r²SCAN+rVV10 relaxed the slabs at a cutoff of 570 eV with a shifted 3×3 mesh. rev-vdW-DF2, vdW-DF2 and RPBE each relaxed the lowest structure and its references again, with no search of its own (so a looser form may be lower in it) and with the slab scaled to its own lattice, at 510 eV (570 for vdW-DF2). The free adsorbate is in a box, at Γ with 0.01 eV of smearing. The DFT code's cutoffs are the middle of a smooth edge, and its single points have its search for lower electronic states. The slab's runs have no spin.", "slab": "The slab was cut from the bulk crystal, with 3 Si–Co–Si trilayers. The lowest is held at the bulk's places. Its cell has 54 Si and 27 Co, and one adsorbate on one side, which is 0.91 per nm².", "search": "The learned potential PET-MAD with D3 and another learned potential proposed poses from 208 starts and 24 further moves. DFT took a few steps in 12 trials, and went on to relax 5. The search was for the whole molecule, and didn't look for its reactions, whose products may lie much lower. Starts were put in contact, so a barrier may lie between the gas and a structure here.", "known_errors": "This sort of face wasn't checked against measurements. On others r²SCAN+rVV10 mostly bound small adsorbates too strongly, with mean errors of 23% for atoms, radicals and CO on bare metals, 31% for other molecules there and 41% on bare conducting compounds. Against the RPA on its own structures, on Cu, Ru, Mo and TiN, r²SCAN+rVV10 bound molecules more strongly by 0.42 eV on average (44%, in 38 cases), and atoms and radicals by 0.45 eV (12%, in 17). rev-vdW-DF2 did so by 21% and 13%. In 70 random cases, two searches that were at least as thorough as this one differed by over 0.05 eV in five (by up to 1.2 eV, or about 50%), and in a sixth only one of them found a minimum with the molecule whole. So a lower structure is missed in a few per cent or more. In 25 cases, 1.3 to 2 times the area moved the energy by 0.02 eV on average (1%), and 0.19 at most. On ten metallic faces two more held layers moved CO's and O's energies by 0.06 eV on average (2%), and by 0.13 at most.", "adsorption_energy_eV": {"r²SCAN+rVV10": -0.9, "rev-vdW-DF2": -0.74, "vdW-DF2": -0.2, "RPBE": -0.25}, "agreement": "The 4 functionals agree on the sign. They span 0.70 eV, or 78% of r²SCAN+rVV10's value.", "lower_product_from_another_start": {"about": "So in r²SCAN+rVV10 the whole adsorbate is at best metastable. The barrier to this wasn't calculated and may be high, and other products may lie lower.", "binding": "It is split into HSe (bonded to the surface's Co and Si) and H (bonded to the surface's Co). Within the adsorbate 1 Se–H bond opened.", "energy_from_the_same_zero_eV": {"r²SCAN+rVV10": -2.26, "rev-vdW-DF2": -1.91, "vdW-DF2": -1.15, "RPBE": -1.38}}, "in_r²SCAN+rVV10": {"geometry": {"about": "A bond here is a distance within 0.4 Å of the sum of two covalent radii, or 0.3 Å with H.", "binding": "Its Se is bonded to 1 Co of the surface.", "bonds_to_the_surface": {"adsorbate Se (which had bonds to 2 H) to surface Co": {"ang": [2.38], "bond_index_ICOBI": [0.31]}}, "height_of_its_lowest_Se_over_the_outermost_Si_ang": 2.02, "its_most_changed_bonds_free_and_adsorbed_ang": {"Se–H": [[1.463, 1.491], [1.463, 1.491]]}, "angles_free_and_adsorbed_deg": {"at its bonded Se": [[90.7], [90.2]]}, "largest_move_in_the_slab_but_for_H_ang": {"Co": 0.28}, "shortest_distance_to_its_periodic_images_ang": 9.15}, "parts_of_the_energy_eV": {"straining_the_slab": 0.3, "straining_the_adsorbate": 0.02, "joining_the_two_in_those_shapes": -1.22}, "rVV10's_term_within_the_whole_eV": -0.23, "bader_charges_e": {"net_on_the_adsorbate's_atoms": 0.15, "at_its_closest_bonds_before_and_after": {"adsorbate Se (which had bonds to 2 H)": [0.15, 0.26], "surface Co": [-1.02, -0.68]}}, "dipole_of_the_free_adsorbate_debye": 0.66, "work_function_clean_and_covered_eV": [5.33, 4.68], "d_band_centre_of_the_clean_site_from_the_fermi_level_eV": {"Co": -1.28}, "vibrations": {"about": "Harmonic and unscaled. The slab is fixed but for atoms bonded to the adsorbate (unless 6.5 or more times as heavy as their partner), so some modes are partly the slab's. The zero-point change is with all of it fixed. The adsorbed list has only modes with over 12% of their kinetic energy on the adsorbate, so it may lack the Co–Se stretching against the surface, in which mostly the slab's lighter atom moves. Modes against the surface are rough, and those under 100 cm⁻¹ aren't listed.", "free_per_cm": [2440, 2426, 1061], "adsorbed_per_cm": [2215, 2208, 1017, 617, 571, 263, 223, 103], "change_of_zero_point_energy_on_adsorption_eV": 0.08}, "other_relaxed_structures": [{"binding": "Its Se is bonded to 1 Si of the surface.", "closest_bonds": ["adsorbate Se (which had bonds to 2 H) to surface Si, 2.50 Å"], "energy_from_the_same_zero_eV": -0.59}], "structure": {"about": "In Å, from the slab's nearest atom, with z along the outward normal.", "cell_ang": [[11.259, 0.0, 0.0], [-5.629, 9.75, 0.0], [0.0, 0.0, 25.0]], "adsorbate": ["Se -0.07 0.04 2.38", "H 0.25 -1.36 2.76", "H 1.30 0.46 2.77"], "nearest_atoms_of_the_slab": ["Co 0.00 0.00 0.00", "Si 1.97 -1.14 0.33", "Si -1.99 -1.14 0.33", "Si -0.01 2.29 0.34", "Si -0.01 -4.35 0.37", "Si 3.76 2.18 0.37", "Si 0.00 -2.14 -1.04", "Si 1.85 1.07 -1.04", "Co 1.87 -3.25 -0.28", "Co 3.75 0.01 -0.28"]}}, "as_the_other_functionals_relaxed_it": {"rev-vdW-DF2": {"lattice_longer_by_percent": 0.8, "bond_from_its_Se_to_Co_ang": 2.4}, "vdW-DF2": {"lattice_longer_by_percent": 3.1, "bond_from_its_Se_to_Co_ang": 2.57}, "RPBE": {"lattice_longer_by_percent": 1.6, "bond_from_its_Se_to_Co_ang": 2.44}}, "orbital_levels_from_the_vacuum_eV": {"about": "An empty level within 1.2 eV of the vacuum is left out.", "r²SCAN+rVV10": {"free_adsorbate": {"highest_filled": -6.19}}}, "runs_below": "They are those on the slab with its adsorbate, and any that ran out of memory. The references' had like inputs, and are left out with their warnings. The first steps were stopped after six on purpose, which the DFT code can call a failure.", "run_times": ["relaxations with a learned potential, and not DFT (84 atoms): 14 s on one shared H100.", "search for poses with the learned potential PET-MAD-S 1.6.0 and D3 (84 atoms): 572 s on 16 vCPUs (Intel Xeon).", "r²SCAN+rVV10 first steps from several poses in the DFT code, 4 runs (84 atoms): 480 to 1,240 s each on 8 vCPUs (AMD EPYC, Intel Xeon).", "r²SCAN+rVV10 relaxation, 3 runs (84 atoms): 365 to 549 s each on 8 vCPUs (AMD EPYC, Intel Xeon).", "r²SCAN+rVV10 forces at displaced structures, for vibrations, in the DFT code (84 atoms): 2,969 s on 8 vCPUs (Intel Xeon).", "r²SCAN+rVV10 single point, 3 runs (84 atoms): 225 to 915 s each on 8 vCPUs (AMD EPYC, Intel Xeon).", "rev-vdW-DF2 relaxation, 2 runs (84 atoms): 122 to 205 s each on 8 vCPUs (AMD EPYC).", "rev-vdW-DF2 single point, 2 runs (84 atoms): 74 to 214 s each on 8 vCPUs (AMD EPYC, Intel Xeon).", "vdW-DF2 relaxation, 2 runs (84 atoms): 265 to 432 s each on 8 vCPUs (AMD EPYC, Intel Xeon).", "vdW-DF2 single point, 2 runs (84 atoms): 92 to 207 s each on 8 vCPUs (AMD EPYC, Intel Xeon).", "RPBE relaxation, 2 runs (84 atoms): 194 to 386 s each on 8 vCPUs (Intel Xeon).", "RPBE single point, 2 runs (84 atoms): 60 to 85 s each on 8 vCPUs (AMD EPYC, Intel Xeon)."]}